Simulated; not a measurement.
{"formula": "Fe9ZnSi2", "space_group": "I4/mmm", "property": "magnetic ground state among collinear orders", "method": {"name": "r²SCAN", "program": "dft", "known_error": "On metals of V to Ni other than oxides and halides in our tests, it told rightly whether a magnet has a net moment or is an antiferromagnet in 82 of 96, made strong magnets' net moments 14% too large on average, and gave moments to 13 of 22 that have no magnetic order. Its competing phases and elements may have used any of our builds. Put on one zero, their energies agreed within 0.13 meV per atom in nine of ten, but about one magnetic run in fifty ended in another state."}, "notes": ["The moments are spins alone, and a site's is that within a sphere whose radius is about 0.4 of its atom's shortest bond.", "A label such as Fe1 counts that element's sites, in the structure's order.", "Moments that are too large can reverse the polarisation's sign, as they do in iron.", "r²SCAN puts the magnetic metals Cr, Fe and Co too low in energy beside many of their compounds, so one that has been made can seem unstable, most of all where that element is among its competing phases.", "In our tests r²SCAN made most magnetic metals' net moments too large, a few by over half. A weak moment can be several times too large, and even a large one may not be real."], "caution": "Some of these results are doubtful; see the notes after them.", "values": {"magnetic_order": "ferromagnetic", "kind_of_order_is_decided_in_this_method": true, "net_moment_μB_per_formula_unit": 21.49, "magnetisation_T": 1.81, "site_moments_μB": {"Fe1": 2.64, "Fe2": 2.15, "Fe3": 2.64, "Fe4": 2.61, "Zn": -0.08, "Si": -0.1}, "spin_polarisation_at_fermi_level_percent": -35, "list_of_orders": [{"order": "parallel spins", "energy_meV_per_magnetic_atom": 0}, {"order": "spins opposed in none of the Fe2–Fe3 pairs at 2.43 Å, none of the Fe3–Fe4 pairs at 2.49 Å and half of the Fe1–Fe4 pairs at 2.53 Å", "energy_meV_per_magnetic_atom": 55}, {"order": "spins opposed in half of the Fe2–Fe3 pairs at 2.43 Å, none of the Fe3–Fe4 pairs at 2.49 Å and none of the Fe1–Fe4 pairs at 2.53 Å", "energy_meV_per_magnetic_atom": 76}, {"order": "spins opposed in all of the Fe2–Fe3 pairs at 2.43 Å, none of the Fe3–Fe4 pairs at 2.49 Å and none of the Fe1–Fe4 pairs at 2.53 Å", "energy_meV_per_magnetic_atom": 112}]}, "structure": {"cell": {"a": 3.828, "c": 18.911}, "sites": [["Fe", "2a", 0, 0, 0], ["Fe", "4d", 0, 0.5, 0.25], ["Fe", "4e", 0, 0, 0.329], ["Fe", "8g", 0, 0.5, 0.0871], ["Zn", "2b", 0, 0, 0.5], ["Si", "4e", 0, 0, 0.1703]], "relaxed_in": "r²SCAN", "starting_structure": "a calculated one, made by putting other elements into a structure from the Materials Project or the Crystallography Open Database and relaxing it with the learned potential PET-OMat"}, "ground_state": {"method": "r²SCAN", "program": "dft", "energy_above_hull_meV_per_atom": 36}, "notes_on_the_results": {"notes": ["By their coarse meshes of k-points, the list's energies can be several meV off.", "The polarisation is averaged over about 0.1 eV, and is negative since it favours the minority spin.", "This is the lowest state found from 35 collinear starts. The list's distances and energies, per Fe, are from rougher runs with fewer k-points, on the structure relaxed from parallel spins. With the two compared states relaxed and with the full k-points, the best other state of short period (spins opposed in all of the Fe2–Fe3 pairs at 2.43 Å, none of Fe3–Fe4 at 2.49 Å and none of Fe1–Fe4 at 2.53 Å) lies 81 meV per Fe higher. An order that turns over less often, as with two layers up and two down, or unevenly, as with one spin in four, lies closer to parallel spins, at +46 meV per Fe with the full k-points, but isn't counted as the best other state. At least one more order whose period is longer than the shortest in its direction lies closer too, and isn't counted either. The list leaves out further states, from +91 up.", "The best other state, which lay at +112 meV per Fe in the rougher runs, has relaxed into a structure that differs from the ground state's by a strain of up to 7.8% and shifts of up to 0.14 Å. A start with parallel spins that is relaxed from there reaches no clearly lower form."]}}